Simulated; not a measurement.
{"formula": "K6TcP4", "space_group": "P6_3mc", "property": "plasma frequency and Fermi velocity", "method": {"name": "r²SCAN+rVV10", "program": "The DFT code and BoltzTraP2 26.3.1", "known_error": "In our tests on 28 metals, its plasma frequencies missed the measured ones by 13% in the median and were mostly too high, most of all in the magnets Fe and FeSn, at 1.7 and 2.6 times the measured."}, "notes": ["BoltzTraP2 interpolated the bands from 98 irreducible k-points. The sums over the Fermi surface are at 300 K, without spin–orbit coupling. The plasma frequency is Drude's, unscreened. All electrons are taken to have one mean free path λ, which isn't calculated. Correlations that make electrons heavier are left out.", "These are the figures of the magnetic order that is given, and can change much with that order.", "The remaining notes are on the crystal's structure and ground state.", "r²SCAN+rVV10 can give a metal moments that are too large, or that the real one lacks, and can choose the wrong order."], "values": {"plasma_frequency_eV": 0.79, "rms_fermi_velocity_1e5_m_per_s": 1.19, "resistivity_times_mean_free_path_1e-16_ohm_m2": 100, "lowest_plasma_frequency_eV": 0.57, "highest_plasma_frequency_eV": 1.11, "resistivity_times_mean_free_path_along_best_axis_1e-16_ohm_m2": 50.1, "resistivity_times_mean_free_path_along_worst_axis_1e-16_ohm_m2": 202, "spin_polarisation_of_current_percent": 100}, "structure": {"cell": {"a": 9.973, "c": 7.84}, "sites": [["K", "6c", 0.1442, 0.8558, 0], ["K", "6c", 0.4685, 0.5315, 0.315], ["Tc", "2b", "1/3", "2/3", 0.7064], ["P", "2b", "1/3", "2/3", 0.9959], ["P", "6c", 0.2084, 0.7916, 0.614]], "relaxed_in": "r²SCAN+rVV10", "starting_structure": "a calculated one from the Alexandria database"}, "ground_state": {"method": "r²SCAN+rVV10", "program": "dft", "energy_above_hull_meV_per_atom": 0, "magnetic_order": "ferromagnetic"}, "notes_on_the_results": {"notes": ["The plasma frequency is 0.57 eV in the ab plane and 1.11 along c, with a root mean square of 0.79.", "The resistivity times λ is 202 × 10⁻¹⁶ Ω m² in the ab plane and 50.1 along c, with a harmonic mean of 100.", "The mean plasma frequency is 0.79 eV for the majority spin and 0.02 eV for the minority spin, which add in squares. In these sums the two spins have 0.52 and 0.00 states per eV and atom. With one relaxation time, the current's spin polarisation is 100%, in favour of the majority spin.", "The remaining notes are on the crystal's structure and ground state.", "The ground state's Fermi level lies about 0.3 eV above a gap of about 0.5 eV, with 2 electrons between them for every 22 atoms."]}, "run_times": {"this_property": ["r²SCAN+rVV10 single point with band energies, 5 runs (22 atoms, 175 k-points, spin-polarised): from 33 s (bands at 20 k-points) to 5.8 min (bands at 320 k-points) on 16 vCPUs, summing to 15 min.", "BoltzTraP2, band interpolation and Boltzmann transport, 3 runs (22 atoms, 9 bands): from 3 s (20 irreducible k-points) to 3 s (98 irreducible k-points) on 4 vCPUs (AMD EPYC), summing to 9 s.", "Together these used 4.1 vCPU-hours."]}}